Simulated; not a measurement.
{"formula": "Mg2CoH5", "space_group": "I4mm", "property": "effective masses", "method": {"name": "r²SCAN without spin–orbit coupling or phonons, as the bare bands' conductivity masses, averaged over each edge's carriers at 300 K", "program": "The DFT code and BoltzTraP2 26.3.1", "known_error": "We have no test on the edges of a gap that may lie between d levels, whose masses depend strongly on the functional."}, "notes": ["A carrier's mass is the harmonic mean over directions.", "The distance to the next band is the least at one k-point, among the states within 0.1 eV of the edge.", "Coordinates of k are in the reciprocal axes of the conventional cell."], "caution": "Some of these results are doubtful; see the notes after them.", "values": {"electron_mass_mₑ": 0.63, "electron_masses_by_direction_mₑ": {"in the ab plane": 0.82, "along c": 0.43}, "electron_density_of_states_mass_mₑ": 1.1, "effective_density_of_conduction_states_at_300_K_per_cm3": 2.9e+19, "conduction_bottom_at": "zone-boundary point k = (0.5, 0.5, 0)", "distance_to_the_next_conduction_band_eV": 2.05, "hole_mass_mₑ": 0.71, "hole_masses_by_direction_mₑ": {"in the ab plane": 0.82, "along c": 0.57}, "hole_density_of_states_mass_mₑ": 0.69, "effective_density_of_valence_states_at_300_K_per_cm3": 1.4e+19, "valence_top_at": "Γ", "distance_to_the_next_valence_band_eV": 2.36}, "structure": {"cell": {"a": 4.412, "c": 6.574}, "sites": [["Mg", "4b", 0, 0.5, 0], ["Co", "2a", 0, 0, 0.2413], ["H", "2a", 0, 0, 0.0084], ["H", "8c", 0.241, 0.241, 0.2632]], "relaxed_in": "r²SCAN", "starting_structure": "a calculated one from the Alexandria database"}, "ground_state": {"method": "r²SCAN", "program": "dft", "energy_above_hull_meV_per_atom": 12, "magnetic_order": "none"}, "notes_on_the_results": {"notes": ["The gap of these bands, 0.19 eV, is well under HSE06's with spin–orbit coupling, 1.03, but HSE06 can overstate the gaps of such compounds, so either may be the nearer.", "The remaining notes are on the crystal's structure and ground state.", "The crystal lies 12 meV per atom above another structure of this formula, one from the Materials Project in space group P4/nmm.", "In r²SCAN, a gap as narrow as this crystal's is often half the real one, or less."]}, "run_times": {"this_property": ["r²SCAN single point with band energies, 6 runs (8 atoms, 7×7×7 k-mesh): from 6 s (bands at 177 k-points) to 14 s (bands at 320 k-points) on 4 vCPUs (Intel Xeon), summing to 59 s.", "BoltzTraP2, band interpolation and Boltzmann transport (8 atoms, 2 bands, 420 irreducible k-points): 28 s on 4 vCPUs (AMD EPYC).", "Together these used 5.8 vCPU-minutes."]}}